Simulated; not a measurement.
{"formula": "CaLaSi", "space_group": "Pnma", "property": "magnetic ground state among collinear orders", "method": {"name": "r²SCAN", "program": "dft", "known_error": "On metals with no moment on V to Ni or in an f shell in our tests, it told rightly whether a magnet has a net moment or is an antiferromagnet in 4 of 7, gave moments to 7 of 18 that have no magnetic order, and made weak magnets' moments several times too large. Its competing phases and elements may have used any of our builds. Put on one zero, their energies agreed within 0.13 meV per atom in nine of ten, but about one magnetic run in fifty ended in another state."}, "notes": ["The moments are spins alone, and a site's is that within a sphere whose radius is about 0.4 of its atom's shortest bond.", "The polarisation is averaged over about 0.1 eV.", "r²SCAN can give a metal moments that are too large, or that the real one lacks, and can choose the wrong order."], "caution": "Some of these results are doubtful; see the notes after them.", "values": {"magnetic_order": "ferromagnetic", "kind_of_order_is_decided_in_this_method": true, "net_moment_μB_per_formula_unit": 0.99, "magnetisation_T": 0.13, "site_moments_μB": {"Ca": 0.08, "La": 0.33, "Si": -0.06}, "spin_polarisation_at_fermi_level_percent": 85, "list_of_orders": [{"order": "parallel spins", "energy_meV_per_magnetic_atom": 0}, {"order": "spins opposed in none of the La–La pairs at 3.90 Å, half at 4.32 Å and all at 6.73 Å", "energy_meV_per_magnetic_atom": 19.5}, {"order": "spins opposed in none of the La–La pairs at 3.90 Å, half at 4.32 Å and none at 6.73 Å", "energy_meV_per_magnetic_atom": 20}, {"order": "spins opposed in none of the La–La pairs at 3.90 Å, all at 4.32 Å and none at 6.73 Å", "energy_meV_per_magnetic_atom": 41}]}, "structure": {"cell": {"a": 8.036, "b": 4.565, "c": 9.43}, "sites": [["Ca", "4c", 0.1439, 0.25, 0.0637], ["La", "4c", 0.0305, 0.25, 0.6655], ["Si", "4c", 0.2608, 0.25, 0.3698]], "relaxed_in": "r²SCAN", "starting_structure": "a calculated one from the Alexandria database"}, "ground_state": {"method": "r²SCAN", "program": "dft", "energy_above_hull_meV_per_atom": 56}, "notes_on_the_results": {"notes": ["By their coarse meshes of k-points, the list's energies can be several meV off.", "This is the lowest state found from 11 collinear starts. The list's distances and energies, per La, are from rougher runs with fewer k-points, on the structure relaxed from parallel spins. With the two compared states relaxed and with the full k-points, the best other state lies 16.9 meV per La higher. The list leaves out further states, from +51 up."]}}